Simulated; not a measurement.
{"formula": "RbK2UBr6", "space_group": "R3", "property": "orbital make-up of the electronic states", "method": {"name": "r²SCAN+U (U = 1 eV on uranium), with Löwdin's projections of the states", "program": "dft", "known_error": "We haven't tested it with a U on an f shell, and without a U another choice of orbitals often changes a share by 10 to 60% of itself, and typically moves a centre by 0.1 eV, or by 0.3 for an early metal's d and 0.7 for a metal's p."}, "notes": ["The DFT code projects the states on free atoms' orbitals, made orthogonal by Löwdin's method, and our own script averages over energy, so counts and shares are approximate.", "A shell's centre is the mean energy of the middle 80% of its filled states, over all its element's atoms, and its marks are the means around their 10% and 90% points. Its count includes its share of the bonds, so a formally empty shell has one too.", "Energies are from the valence-band top, and states are counted down to −12 eV, or −17 for Rb 4p, K 3p, U 6d and Br 4p. A shell may have gaps between its marks, so its centre is a mean and needn't be a level. Weight in a distant band can pull a mark far out, and the centre too.", "The U lowers the filled states of the shell that it acts on and raises the empty ones, so these figures depend on its size.", "In reality the 5f states of U are much changed by spin–orbit coupling and by correlation, which are left out, so their figures are only a rough guide.", "The shares of the highest filled and the lowest empty state are means over any states that are degenerate with them. Those within 0.3 eV can differ, since a flatter band nearby can outweigh that state.", "The rest of the states lies in shells that aren't named, such as most elements' outer s, or in no orbital, as between the atoms. At the lowest empty state it is so large that the named shells are a poor description. Most metals' empty p shells aren't projected on, so their neighbours' counts and shares take in part of that weight.", "The d shell of U is wide enough to take in part of the neighbours' states, so its weight in the filled states can be too high.", "These states are calculated without spin–orbit coupling, which would split Br 4p and Rb 4p.", "The remaining notes are on the crystal's structure and ground state.", "The ground state's moments on uranium are the spins alone, without the orbital moments that spin–orbit coupling brings. The real moments on uranium, and their order, may be quite different, or they may vanish.", "In our tests on UO₂, CeO₂ and CeF₃, the gap in r²SCAN+U was about 1 to 3 eV too narrow (against the measured gaps in Chen and Kaltsoyannis, J. Phys. Chem. C 126, 11426, 2022; Lukens et al., Chemical Science, 2023; and Itoh et al., Journal of Luminescence, 2009).", "With spin–orbit coupling a gap in r²SCAN+U is usually too narrow, so it needn't be nearer the real one than the gap without.", "r²SCAN+U can choose the wrong magnetic order, or give one to a crystal that really has none."], "caution": "The crystal's structure or ground state is in some doubt; see the notes after the results.", "structure": {"cell": {"a": 8.198, "c": 21.389}, "sites": [["Rb", "3a", 0, 0, 0], ["K", "3a", 0, 0, 0.2036], ["K", "3a", 0, 0, 0.7158], ["U", "3a", 0, 0, 0.5115], ["Br", "9b", 0.0475, 0.3444, 0.1065], ["Br", "9b", 0.059, 0.6723, 0.2651]], "relaxed_in": "r²SCAN+U (U = 1 eV on uranium)", "starting_structure": "a calculated one from the Alexandria database"}, "values": {"filled_shells": {"Rb 4p": {"electrons_per_atom": 6.0, "centre_eV": -11.34, "lower_mark_eV": -11.4, "upper_mark_eV": -11.3}, "K 3p": {"electrons_per_atom": 6.0, "centre_eV": -14.1, "lower_mark_eV": -14.3, "upper_mark_eV": -14.0}, "U 6d": {"electrons_per_atom": 1.7, "centre_eV": null, "lower_mark_eV": null, "upper_mark_eV": -3.4}, "U 5f": {"electrons_per_atom": 3.2, "centre_eV": -0.05, "lower_mark_eV": -1.7, "upper_mark_eV": 0.0}, "Br 4p": {"electrons_per_atom": 5.6, "centre_eV": -3.17, "lower_mark_eV": -3.9, "upper_mark_eV": -2.6}}, "shares_within_0.3_eV_of_the_valence_band_top_percent": {"U 5f": 95, "Br 4p": 4}, "shares_within_0.3_eV_of_the_conduction_band_bottom_percent": {"U 5f": 79, "U 6d": 10, "Br 4p": 4, "the rest": 6}, "shares_of_the_highest_filled_state_percent": {"U 5f": 95, "Br 4p": 5}, "shares_of_the_lowest_empty_state_percent": {"U 5f": 33, "Br 4p": 2, "U 6d": 1, "the rest": 63}, "other_spins_edge_below_the_valence_band_top_eV": 2.56, "other_spins_edge_above_the_conduction_band_bottom_eV": 0.12, "top_and_bottom_have_opposite_spins": false}, "ground_state": {"method": "r²SCAN+U", "program": "dft", "energy_above_hull_meV_per_atom": 35, "magnetic_order": "ferromagnetic", "kind_of_order_is_decided_in_this_method": false}, "notes_on_the_results": {"notes": ["Part of U 6d lies far down, among the s bands, which pull its lower mark down to −15.4 eV, and can pull its centre too, which comes out at −5.23 eV, so neither is given as a value.", "The highest energy at which Rb 4p holds most of the states is −11.31 eV, and the next band begins 6.90 eV above that. The highest energy at which K 3p holds most of the states is −13.96 eV, and the next band begins 2.60 eV above that.", "The remaining notes are on the crystal's structure and ground state.", "The magnetic order is undecided, since the lowest states are too close to rank with confidence. The spins lie 8.2 Å or more apart and hardly couple, so they would be paramagnetic at all but the lowest temperatures.", "The electrons with a U may settle in several states, and this is the lowest that a search found in this cell."]}, "run_times": {"this_property": ["r²SCAN+U single point with density of states (10 atoms, 4×4×4 k-mesh, 9×9×9 k-mesh for the density of states, spin-polarised): 51 s on 16 vCPUs (AMD EPYC)."]}}